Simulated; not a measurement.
{"formula": "InGaN2", "space_group": "Pmc2_1", "property": "lattice thermal conductivity", "of": {"temperature_K": 600}, "method": {"name": "the phonons' Boltzmann equation with three-phonon, four-phonon and isotope scattering, and wave-like tunnelling between branches, on forces from r²SCAN", "program": "The DFT code, phono3py 4.13 and FourPhonon 1.3, with our own scripts for the force constants", "known_error": "In our test of r²SCAN near 300 K on 44 crystals that are bonded in three dimensions, it lay typically 13% above single crystals' measured values and 50% above polycrystals', and one in ten was off by a factor of 2."}, "notes": ["The conductivity is the ordered model's. Scattering by disorder is left out, so the disordered alloy's may be several times lower, above all where it mixes unlike masses.", "The conductivity is a mean over directions, for the perfect lattice as it is at 0 K, whether or not that survives to this temperature.", "The force constants were fitted to the forces in 178 randomly displaced supercells, with Born charges found by perturbation theory with r²SCAN.", "The strongest bonds set the cubic forces' share, which says little of a loosely held atom.", "The carriers' medians are weighted by the heat that each mode carries, and that of the free path needn't be the product of the other two. These medians follow whichever modes still carry the heat, so more scattering can raise them.", "Branches are counted from the lowest at each wavevector.", "The phonons' mesh has 1,377 wavevectors, and a listed mode's share of the heat is that of all its equivalent wavevectors together. The modes nearest Γ also stand for the longer waves that the mesh misses, so their shares, and those of the lowest frequencies, depend on the mesh.", "The grains' walls are taken to scatter every phonon.", "Wavevectors q are in the reciprocal axes of the conventional cell."], "structure": {"cell": {"a": 3.344, "b": 5.855, "c": 5.452}, "sites": [["In", "2a", 0, 0.1736, 0], ["Ga", "2b", 0.5, 0.3394, 0.499], ["N", "2a", 0, 0.1838, 0.6014], ["N", "2b", 0.5, 0.3573, 0.1423]], "relaxed_in": "r²SCAN", "starting_structure": "an ordered model of a disordered alloy, made by putting other elements into a structure from the Materials Project or the Crystallography Open Database and relaxing it with the learned potential PET-OMat"}, "values": {"conductivity_W_per_m_K": 31, "conductivity_by_axis_W_per_m_K": {"a": 37, "b": 26, "c": 30}, "isotopically_pure_conductivity_W_per_m_K": 32, "conductivity_in_100_nm_grains_W_per_m_K": 15, "lattice_thermal_diffusivity_mm2_per_s": 11, "isochoric_heat_capacity_MJ_per_m3_K": 2.85, "heat_carriers": {"median_free_path_nm": 98, "median_speed_km_per_s": 3.0, "median_lifetime_ps": 29, "percent_of_heat_capacity_that_carries_half_the_heat": 1.6}, "frequency_below_which_heat_is_carried_cm-1": {"50%": 83, "90%": 194}, "percent_of_heat_by_frequency_cm-1": {"0 to 25": 6, "25 to 50": 17, "50 to 75": 23, "75 to 100": 16, "100 to 125": 9, "125 to 150": 9, "150 to 175": 6, "175 to 200": 7, "200 to 225": 4, "over 225": 4}, "percent_of_heat_by_branch": {"1": 23, "2": 20, "3": 23, "4": 5, "5": 4, "6": 4, "7 to 24": 21}, "modes_that_carry_the_most_heat": [{"branch": 3, "at": "q = (1/17, 1/9, 1/9)", "equivalent_wavevectors": 8, "frequency_cm-1": 68, "speed_km_per_s": 5.9, "lifetime_ps": 66, "percent_of_heat": 2.5}, {"branch": 3, "at": "q = (0, 1/9, 1/9)", "equivalent_wavevectors": 4, "frequency_cm-1": 59, "speed_km_per_s": 6.2, "lifetime_ps": 84, "percent_of_heat": 1.9}, {"branch": 3, "at": "q = (0, 1/9, 0)", "equivalent_wavevectors": 2, "frequency_cm-1": 41, "speed_km_per_s": 6.3, "lifetime_ps": 140, "percent_of_heat": 1.9}, {"branch": 3, "at": "q = (1/17, 1/9, 0)", "equivalent_wavevectors": 4, "frequency_cm-1": 54, "speed_km_per_s": 6.0, "lifetime_ps": 89, "percent_of_heat": 1.9}, {"branch": 3, "at": "q = (1/17, 0, 1/9)", "equivalent_wavevectors": 4, "frequency_cm-1": 55, "speed_km_per_s": 6.0, "lifetime_ps": 85, "percent_of_heat": 1.9}, {"branch": 3, "at": "q = (1/17, 0, 0)", "equivalent_wavevectors": 2, "frequency_cm-1": 38, "speed_km_per_s": 6.2, "lifetime_ps": 120, "percent_of_heat": 1.5}, {"branch": 3, "at": "q = (0, 0, 1/9)", "equivalent_wavevectors": 2, "frequency_cm-1": 48, "speed_km_per_s": 6.9, "lifetime_ps": 83, "percent_of_heat": 1.5}, {"branch": 1, "at": "q = (0, 0, 1/9)", "equivalent_wavevectors": 2, "frequency_cm-1": 21, "speed_km_per_s": 3.1, "lifetime_ps": 390, "percent_of_heat": 1.4}], "heat_capacity_weighted_anharmonic_linewidth_percent_of_frequency": 0.7, "cubic_forces_at_classical_thermal_displacements_percent_of_harmonic": 22, "four_phonon_percent_of_heat_carrying_phonons_scattering": 11, "tunnelling_percent_of_conductivity": 0}, "ground_state": {"method": "r²SCAN", "program": "dft", "energy_above_hull_meV_per_atom": 33, "magnetic_order": "none"}, "notes_on_the_results": {"notes": ["The conductivity would be 15% higher without four-phonon scattering, and 2% lower in the relaxation-time approximation.", "Our own correction for the longest sound waves, which phono3py's mesh samples poorly, gives 10% of the conductivity.", "A separate calculation of its harmonic spectrum, by frozen waves, found no imaginary mode at its own wavevectors.", "The remaining notes are on the crystal's structure and ground state.", "At its size, the gap in r²SCAN is typically 20 to 40% too narrow, by our tests, and can be under half the real one."]}, "run_times": {"this_property": ["Drawing of randomly displaced supercells: 1 s on 4 vCPUs (Intel Xeon).", "r²SCAN single point, 170 runs: from 8 s (24 atoms, 18 k-points) to 23 s (32 atoms, 20 k-points) on 4 vCPUs (AMD EPYC), summing to 42 min.", "r²SCAN single point, 12 runs: from 6 s (24 atoms, 48 k-points) to 12 s (40 atoms, 3×3×3 k-mesh) on 16 vCPUs (AMD EPYC), summing to 1.8 min.", "r²SCAN DFPT permittivity and Born charges with their ground state (8 atoms, 224 k-points, further k-points of its own for the field's response): 18 s on 16 vCPUs (AMD EPYC).", "phono3py and FourPhonon, phonon Boltzmann transport with three-phonon scattering and randomly sampled four-phonon processes, after a fit of force constants to given forces (8 atoms, 1,377 three-phonon q-points): 3.5 min on 16 vCPUs (AMD EPYC).", "Together these used 4.3 vCPU-hours."]}}